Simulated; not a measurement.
{"reaction": "AsH2(OiPr) → AsH + iPrOH", "what": "Reductive elimination of H–OiPr from isopropoxyarsine, in the gas", "ligands": {"OiPr": "isopropoxo"}, "about": "Each species is calculated as one uncharged molecule in vacuum, in its lowest form found, whatever its form in a real solid, liquid or vapour. Molecules are chosen to fill series, and some have never been made.", "series": ["Reductive elimination of H–OiPr from MH2(OiPr), in the gas", "Reductive elimination of H–X from AsH2X, in the gas"], "method": {"program": "The DFT code, in Gaussian basis sets, with all electrons and scalar relativity (X2C).", "structures": "Shapes, conformers and spins were searched with the learned potential OrbMol-v2. The lowest few of each spin were then relaxed in PBE0-D3(BJ), which also gave the harmonic vibrations. That used x2c-TZVPPall on C and H, and the energies' basis on other atoms.", "energies": "Single points on those structures, each with a search for lower electronic states, in x2c-TZVPPall (quadruple zeta from K on) with added diffuse functions, and with no counterpoise correction. Open shells are unrestricted, and so is a singlet where that lowers it. Each species has the spin that is lowest in ωB97M-V, which is the main method. ωB97M(2) is a double hybrid.", "CCSD(T)": "On restricted Hartree–Fock orbitals, in x2c-TZVPPall, plus MP2's change on going to x2c-QZVPPall with added diffuse functions. Hf to Hg instead have cc-pwCVTZ-PP and cc-pwCVQZ-PP, with core potentials. The valence is correlated, with any shells just under it, and the rest is frozen. It isn't extrapolated to a complete basis.", "thermal_terms": "An ideal gas at 1 bar, of rigid rotors with PBE0-D3(BJ)'s unscaled harmonic vibrations. The entropy of modes under about 100 cm⁻¹ is damped by Grimme's formula. Only one conformer counts, so entropies and free energies of floppy molecules are rough. All the methods share these terms, and the spin–orbit shift.", "charges_and_bond_orders": "Intrinsic charges and spin populations come from the DFT code's own form of intrinsic atomic orbitals, and bond orders are Wiberg–Mayer indices in similar orbitals.", "spin_orbit_coupling": "Only degenerate radicals' first-order lowering is counted, from their PBE0 orbitals, or for a free atom from the DFT code's built-in PBE atom."}, "check_against_measurements": "This reaction counts as unchecked, as the check had too few cases like it. On 16 measured enthalpies of reductive elimination (of H2, CH4, SiH4 or a halogen, mostly from groups 13 and 14), ωB97M-V is off by a mean of 11 kJ/mol (3.7%), and passes the marks that were set beforehand.", "check_of_the_search": "Of 139 random reactions that were searched again, with 2.5 times the effort and other random starts, 0 of 263 species and 2 of 32 saddles came out over 4 kJ/mol lower. The largest fall in a barrier was 41 kJ/mol (13%). The reaction enthalpies moved by a mean of 0.1 kJ/mol (0.04%). That leaves out 1 whose repeat hadn't ended.", "products_less_reactants": {"enthalpy_at_298_K_kJ_per_mol": {"ωB97M-V": 129.8, "PBE0-D3(BJ)": 130.8, "r²SCAN-D4": 132.6, "ωB97M(2)": 139.1, "CCSD(T)": 127.6}, "agreement": "The 5 values agree on its sign. They span 11 kJ/mol, or 9% of ωB97M-V's.", "its_parts_kJ_per_mol": {"ωB97M-V electronic energy": 128.3, "spin–orbit shift": -0.7, "PBE0-D3(BJ) zero-point energy": -2.1, "heating to 298 K": 4.3}, "PBE0-D3(BJ)_entropy_at_298_K_J_per_mol_K": 153, "ωB97M-V_Gibbs_energy_at_1_bar_kJ_per_mol": {"298 K": 84, "500 K": 52, "700 K": 21}, "D3(BJ)_dispersion's_part_of_PBE0's_value_kJ_per_mol": 8.8}, "barrier": {"path": "One step, in the reactant's spin, in which a hydrogen moves from the centre to the ligand, which leaves. No other mechanism was searched, and one may be faster. No saddle in the product's spin was searched, nor the crossing to it, so the real rate may be higher or lower by powers of ten.", "search": "It's the lowest found in 24 tries with the learned potential OrbMol-v2, refined in PBE0-D3(BJ). Only the potential's own saddle, which lies close by, was followed downhill to both sides.", "check_against_measurements": "This reaction counts as unchecked, as the check had too few cases like it. A check on 9 measured activation energies (of β-hydride elimination from alkyls of B, Al and Ga, and of the decay of SiH4, Si2H6 and GeH4) missed its marks, as only 5 gave a saddle in PBE0. With ωB97M-V added for such saddles, 9 of the same cases give one, and ωB97M-V is off by a mean of 10 kJ/mol (6.3%), and most on Si2H6, whose saddle lies under its products. Its changes between like molecules are 83% off, and too few are clear for a verdict.", "notes": ["The saddle is a singlet, and leads to products of that spin or to their complex. Reaching the triplet product needs a change of spin, and a saddle in that spin may lie lower."], "from_the_separate_reactants_to_the_saddle_without_tunnelling": {"enthalpy_at_298_K_kJ_per_mol": {"ωB97M-V": 208.4, "PBE0-D3(BJ)": 201.4, "r²SCAN-D4": 194.4, "ωB97M(2)": 207.6, "CCSD(T)": 203.4}, "agreement": "The 5 values agree on its sign. They span 14 kJ/mol, or 7% of ωB97M-V's.", "its_parts_kJ_per_mol": {"ωB97M-V electronic energy": 215.3, "spin–orbit shift": 0.0, "PBE0-D3(BJ) zero-point energy": -6.9, "heating to 298 K": 0.0}, "PBE0-D3(BJ)_entropy_at_298_K_J_per_mol_K": 0, "ωB97M-V_Gibbs_energy_at_1_bar_kJ_per_mol": {"298 K": 208, "500 K": 208, "700 K": 208}, "D3(BJ)_dispersion's_part_of_PBE0's_value_kJ_per_mol": 0.3}, "saddle_in_PBE0-D3(BJ)": {"imaginary_wavenumber_cm⁻¹": 1509, "breaking": [{"bond": "As–H", "length_Å": 1.654, "order": 0.6}, {"bond": "As–O", "length_Å": 2.024, "order": 0.76}], "forming": [{"bond": "O–H", "length_Å": 1.276, "order": 0.33}], "moving_hydrogen's_intrinsic_charge_e": 0.24, "centre's_intrinsic_charge_e": 0.06, "atoms_Å": "As 0.000 0.000 0.000; H 0.511 -1.345 0.493; H 1.530 0.626 0.038; C 2.883 1.614 -2.582; C 1.499 1.187 -2.148; C 0.662 0.639 -3.280; O 1.657 0.174 -1.149; H 2.817 2.397 -3.339; H 3.455 1.998 -1.737; H 3.422 0.766 -3.008; H 0.981 2.045 -1.693; H 1.187 -0.177 -3.779; H 0.452 1.418 -4.015; H -0.293 0.262 -2.906"}}, "rates": {"method": "Transition-state theory for this one path, with no tunnelling or recrossing. It's capped where the step or its reverse would outrun the collisions of hard spheres 5 Å across. No saddle in the product's spin was searched, nor the crossing to it, so the real rate may be higher or lower by powers of ten. It's the forward rate alone, in the high-pressure limit, so a small molecule at a reactor's pressure can be far slower, and a surface far faster. The rates aren't checked against measurements, and an error of 10 kJ/mol changes one 8-fold at 300 °C. The methods share their entropies, whose error can be tenfold too, and isn't in the spread.", "200 °C": {"log10_of_the_rate_per_s": {"ωB97M-V": -10.0, "PBE0-D3(BJ)": -9.2, "r²SCAN-D4": -8.4, "ωB97M(2)": -9.9, "CCSD(T)": -9.4}, "spread_across_methods_in_powers_of_ten": 1.5, "in_ωB97M-V": {"set_by": "the saddle", "ΔH_kJ_per_mol": 208, "log10_of_the_prefactor_of_exp(−ΔH/RT)_per_s": 13.0}}, "300 °C": {"log10_of_the_rate_per_s": {"ωB97M-V": -5.9, "PBE0-D3(BJ)": -5.3, "r²SCAN-D4": -4.6, "ωB97M(2)": -5.8, "CCSD(T)": -5.4}, "spread_across_methods_in_powers_of_ten": 1.3, "in_ωB97M-V": {"set_by": "the saddle", "ΔH_kJ_per_mol": 208, "log10_of_the_prefactor_of_exp(−ΔH/RT)_per_s": 13.0}}, "400 °C": {"log10_of_the_rate_per_s": {"ωB97M-V": -3.0, "PBE0-D3(BJ)": -2.5, "r²SCAN-D4": -1.9, "ωB97M(2)": -3.0, "CCSD(T)": -2.6}, "spread_across_methods_in_powers_of_ten": 1.1, "in_ωB97M-V": {"set_by": "the saddle", "ΔH_kJ_per_mol": 207, "log10_of_the_prefactor_of_exp(−ΔH/RT)_per_s": 13.0}}}, "species": [{"species": "AsH2(OiPr)", "name": "isopropoxyarsine", "formula": "C3H9AsO", "spin": "singlet", "starts_relaxed": {"by the learned potential": 32, "by DFT, until clearly higher": 2}, "in_PBE0-D3(BJ)": {"bonds_to_the_centre": [{"ligand": "H", "count": 2, "distances_Å": {"As–H": 1.534}, "bond_order": 0.95, "relaxed_force_constant_N_per_m": 261, "ligand's_intrinsic_charge_e": -0.06}, {"ligand": "OiPr", "count": 1, "distances_Å": {"As–O": 1.781}, "bond_order": 0.85, "relaxed_force_constant_N_per_m": 357, "ligand's_intrinsic_charge_e": -0.39}], "angles_degrees": {"H–As–H": [90], "H–As–O": [97, 99]}, "centre's_charge_e": {"intrinsic": 0.51, "Bader": 1.18}, "dipole_moment_D": 1.34, "highest_filled_level_eV": -7.74, "orbital_gap_eV": 7.24, "zero_point_energy_kJ_per_mol": 298.9, "entropy_at_298_K_J_per_mol_K": 359, "strongest_harmonic_infrared_bands_[cm⁻¹,km/mol]": [[991, 90], [1150, 92], [2114, 125], [2123, 145], [3132, 59]], "atoms_Å": "As 0.000 0.000 0.000; H 1.213 0.901 0.265; H -0.918 1.230 0.002; C 1.883 1.254 -2.672; C 0.397 0.969 -2.589; C -0.205 0.674 -3.945; O 0.148 -0.169 -1.766; H 2.071 2.136 -3.286; H 2.308 1.436 -1.683; H 2.400 0.403 -3.119; H -0.114 1.839 -2.151; H 0.271 -0.205 -4.383; H -0.061 1.518 -4.622; H -1.274 0.477 -3.856"}}, {"species": "AsH", "name": "arsenic monohydride", "formula": "HAs", "spin": "triplet", "⟨S²⟩_in_ωB97M-V": 2.004, "spins_tried": ["singlet", "triplet"], "starts_relaxed": {"by the learned potential": 18, "by DFT, until clearly higher": 2}, "in_PBE0-D3(BJ)": {"bonds_to_the_centre": [{"ligand": "H", "count": 1, "distances_Å": {"As–H": 1.528}, "bond_order": 1.0, "relaxed_force_constant_N_per_m": 274, "ligand's_intrinsic_charge_e": -0.01}], "centre's_charge_e": {"intrinsic": 0.01, "Bader": 0.28}, "centre's_intrinsic_spin_population": 2.05, "dipole_moment_D": 0.14, "highest_filled_level_eV": -6.99, "orbital_gap_eV": 4.14, "zero_point_energy_kJ_per_mol": 12.9, "entropy_at_298_K_J_per_mol_K": 208, "strongest_harmonic_infrared_bands_[cm⁻¹,km/mol]": [[2162, 119]], "atoms_Å": "As 0.000 0.000 0.000; H -1.428 -0.419 0.349"}}, {"species": "iPrOH", "name": "isopropanol", "formula": "C3H8O", "smiles": "CC(C)O", "spin": "singlet"}], "run_times": ["search over shapes, conformers and spins, with the learned potential OrbMol-v2, 3 runs (2 to 14 atoms): 13 to 72 s each on 4 vCPUs (AMD EPYC).", "PBE0-D3(BJ) relaxations and vibrations, in the DFT code, 3 runs (2 to 14 atoms): 11 to 145 s each on 4 vCPUs (AMD EPYC).", "single points in four functionals, with PBE0's charges and bond orders, in the DFT code, 4 runs (2 to 14 atoms): 10 to 216 s each on 4 vCPUs (AMD EPYC).", "CCSD(T) in a triple-zeta basis, and MP2 in a quadruple-zeta one, in the DFT code, 2 runs (14 atoms): 82 to 84 s each on 16 vCPUs (AMD EPYC).", "CCSD(T) in a triple-zeta basis, and MP2 in a quadruple-zeta one, in the DFT code (2 atoms): 4 s on 4 vCPUs (AMD EPYC).", "CCSD(T) in a triple-zeta basis, and MP2 in a quadruple-zeta one, in the DFT code (12 atoms): 17 s on 8 vCPUs (AMD EPYC).", "search for the saddle point, with the learned potential OrbMol-v2 (14 atoms): 172 s on 4 vCPUs (AMD EPYC).", "PBE0-D3(BJ) saddle search and vibrations, in the DFT code (14 atoms): 70 s on 4 vCPUs (AMD EPYC)."]}